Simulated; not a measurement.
{"formula": "FeAsP", "space_group": "P2_1/c", "property": "effective masses", "method": {"name": "r²SCAN without spin–orbit coupling or phonons, as the bare bands' conductivity masses, averaged over each edge's carriers at 300 K", "program": "The DFT code and BoltzTraP2 26.3.1", "known_error": "We have no test on the edges of a gap that may lie between d levels, whose masses depend strongly on the functional."}, "notes": ["A carrier's mass is the harmonic mean over directions.", "The distance to the next band is the least at one k-point, among the states within 0.1 eV of the edge.", "Spin–orbit coupling splits a degenerate valence top, and can make the holes' density-of-states mass lighter.", "Coordinates of k are in the reciprocal axes of the conventional cell.", "The remaining notes are on the crystal's structure and ground state.", "r²SCAN puts the magnetic metals Cr, Fe and Co too low in energy beside many of their compounds, so one that has been made can seem unstable, most of all where that element is among its competing phases."], "caution": "Some of these results are doubtful; see the notes after them.", "values": {"electron_mass_mₑ": 1.3, "electron_masses_by_direction_mₑ": {"at 9° from the normal to the ab plane": 0.99, "at 9° from a": 1.1, "along b": 3.0}, "electron_density_of_states_mass_mₑ": 2.4, "effective_density_of_conduction_states_at_300_K_per_cm3": 9.2e+19, "conduction_bottom_at": "near k = (0.54, 0.01, −0.27)", "distance_to_the_next_conduction_band_eV": 0.31, "hole_mass_mₑ": 2.1, "hole_masses_by_direction_mₑ": {"normal to the ab plane": 1.6, "along b": 1.7, "along a": 3.7}, "hole_density_of_states_mass_mₑ": 6.0, "effective_density_of_valence_states_at_300_K_per_cm3": 3.7e+20, "valence_top_at": "zone-boundary point k = (0, 0.5, 0)", "distance_to_the_next_valence_band_eV": 0.0}, "structure": {"cell": {"a": 5.595, "b": 5.799, "c": 5.807, "beta": 118.77}, "sites": [["Fe", "4e", 0.2399, 0.0064, 0.4917], ["As", "4e", 0.3353, 0.6311, 0.6659], ["P", "4e", 0.1592, 0.1372, 0.8147]], "relaxed_in": "r²SCAN", "starting_structure": "a calculated one from the Alexandria database"}, "ground_state": {"method": "r²SCAN", "program": "dft", "energy_above_hull_meV_per_atom": 33, "magnetic_order": "none"}, "notes_on_the_results": {"notes": ["Two bands meet at the valence top.", "The gap of these bands, 0.57 eV, is well under HSE06's with spin–orbit coupling, 1.38, but HSE06 can overstate the gaps of such compounds, so either may be the nearer.", "The remaining notes are on the crystal's structure and ground state.", "At its size, the gap in r²SCAN is typically 20 to 40% too narrow, by our tests, and can be under half the real one."]}, "run_times": {"this_property": ["r²SCAN single point with band energies, 5 runs (12 atoms, 144 k-points): from 12 s (bands at 96 k-points) to 16 s (bands at 320 k-points) on 16 vCPUs (AMD EPYC), summing to 68 s.", "r²SCAN single point with band energies (12 atoms, 144 k-points, bands at 1 k-point): 17 s on 4 vCPUs (AMD EPYC).", "BoltzTraP2, band interpolation and Boltzmann transport (12 atoms, 8 bands, 586 irreducible k-points): 12 s on 4 vCPUs (AMD EPYC).", "Together these used 20 vCPU-minutes."]}}